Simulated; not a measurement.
{"formula": "In2Se3", "space_group": "P-3m1", "property": "Bader charges", "method": {"name": "r²SCAN+rVV10, with Bader's analysis of the density", "program": "our DFT code", "known_error": "In our tests on over 100 crystals, our DFT code's and VASP's mean charges of an element differed by 0.01 e in the median, and by about 0.3 e at most, in perchlorates, where our DFT code's match a calculation with all the electrons."}, "notes": ["Sites are numbered by element in the order of the structure's list, and are given only where an element's atoms differ by 0.05 e or more.", "A Bader charge is not an oxidation state: in a salt it's usually smaller, and in an alloy it also counts how the atoms share the space.", "Our own script averages the atoms' charges, and gives any maximum of the density on a bond between two like atoms of a non-metal or metalloid to those atoms.", "The remaining notes are on the crystal's structure and ground state.", "A real form can lie above another if it is made at high pressure or temperature. DFT can also misrank two forms, as r²SCAN puts rutile above anatase, and hcp Co above bcc."], "caution": "The crystal's structure or ground state is in some doubt; see the notes after the results.", "values": {"mean_charges_e": {"In": 1.21, "Se": -0.81}, "charges_of_unlike_sites_e": {"Se1": -0.97, "Se2": -0.73}, "mean_basin_volumes_Å3": {"In": 17.2, "Se": 31.6}}, "structure": {"cell": {"a": 3.955, "c": 9.548}, "sites": [["In", "2d", "1/3", "2/3", 0.1947], ["Se", "1a", 0, 0, 0], ["Se", "2d", "1/3", "2/3", 0.6661]], "relaxed_in": "r²SCAN+rVV10", "starting_structure": "a calculated one from the Materials Project"}, "ground_state": {"method": "r²SCAN+rVV10", "program": "our DFT code", "energy_above_hull_meV_per_atom": 20, "magnetic_order": "none"}, "notes_on_the_results": {"notes": ["The remaining notes are on the crystal's structure and ground state.", "The crystal lies 20 meV per atom above another structure of this formula, one built by analogy with a form of In₂S₃, in space group I4_1/amd.", "In r²SCAN+rVV10, a gap as narrow as this crystal's is often half the real one, or less."]}, "run_times": {"this_property": ["Our DFT code, r²SCAN+rVV10 single point with Bader charges (5 atoms, 400 k-points): 18 s on 4 vCPUs (AMD EPYC)."]}}